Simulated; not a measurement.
{"series": "Responses to fields and strains: ZrO2 with 2 X on cation sites, 1 Si on cation sites and 1 anion vacancy, in a cell of 32 formula units, stress-free", "what_changes": "the element X", "about": "These values are gathered from the members' own records, and the series may have further members that aren't given here. A pair of members is compared in the methods that have both. The methods disagree on it if two put it in opposite orders, each by more than any stated margin, and it's otherwise too close to tell if one is within that margin. Signs are counted likewise. A percentage is null where the mean size is within the margin. Agreement between methods doesn't show that they're right.", "quantities": [{"quantity": "the polar phase's mean static permittivity", "methods_and_checks": ["DFT, for one domain at 0 K, from structures that the learned potential PET-MAD proposed. Each functional has its own relaxations. Against measurements, the static permittivity of stress-free cells in r²SCAN+rVV10 had errors of −31 to +145% (8 values) in HfO2 and its alloys and −11 to +27% (6 values) in ZrO2 and its alloys."], "members": [{"member": "Al", "note": "In every method the polar cell lies 28 to 33% of the way from the pure phase to the tetragonal phase, so its piezoelectric constants can be far from an undistorted one's.", "r²SCAN+rVV10": 30.6, "r²SCAN": 30.8, "PBEsol": 31.9, "LDA": 31.5, "HSE06": 29.3}, {"member": "Y", "r²SCAN+rVV10": 26.6, "r²SCAN": 27.1, "PBEsol": 27.8, "LDA": 26.6, "HSE06": 25.6}, {"member": "La", "note": "In r²SCAN, LDA and HSE06 the polar cell lies 26 to 28% of the way from the pure phase to the tetragonal phase, so its piezoelectric constants can be far from an undistorted one's. In PBEsol and LDA the polar cell would deform if it were wholly free, so its permittivity is only that of a held cell.", "r²SCAN+rVV10": 30.9, "r²SCAN": 32.1, "LDA": 33.6, "HSE06": 29.4}, {"member": "Gd", "r²SCAN+rVV10": 27.5, "r²SCAN": 28.0, "PBEsol": 28.7, "LDA": 27.5, "HSE06": 26.4}]}, {"quantity": "the polar phase's e33, in C/m²", "methods_and_checks": ["DFT, for one domain at 0 K, from structures that the learned potential PET-MAD proposed. Each functional has its own relaxations. Signs are for an axis along the polarisation, as counted from the fluorite structure. This quantity wasn't checked against measurements in HfO2 or ZrO2."], "members": [{"member": "Al", "note": "In every method the polar cell lies 28 to 33% of the way from the pure phase to the tetragonal phase, so its piezoelectric constants can be far from an undistorted one's.", "r²SCAN+rVV10": -1.4, "r²SCAN": -1.21, "PBEsol": -1.4, "LDA": -1.68, "HSE06": -1.24}, {"member": "Y", "r²SCAN+rVV10": -0.76, "r²SCAN": -0.58, "PBEsol": -0.64, "LDA": -0.96, "HSE06": -0.6}, {"member": "La", "note": "In r²SCAN, LDA and HSE06 the polar cell lies 26 to 28% of the way from the pure phase to the tetragonal phase, so its piezoelectric constants can be far from an undistorted one's. In PBEsol and LDA the polar cell would deform if it were wholly free.", "r²SCAN+rVV10": -1.49, "r²SCAN": -1.17, "HSE06": -1.03}, {"member": "Gd", "r²SCAN+rVV10": -0.79, "r²SCAN": -0.52, "PBEsol": -0.6, "LDA": -1.06, "HSE06": -0.53}], "agreement": {"margin": 0.015, "all methods": {"on_each_member's_sign": {"agree": 4, "disagree": 0}, "on_each_pair's_order": {"agree": 4, "disagree": 2}}, "r²SCAN against r²SCAN+rVV10": {"on_each_member's_sign": {"agree": 4, "disagree": 0}, "on_each_pair's_order": {"agree": 4, "disagree": 2}, "mean_difference": 0.24, "mean_absolute_difference_as_percent_of_the_mean_size": 21.6, "mean_absolute_difference_in_changes_between_members_as_percent_of_their_mean_size": 17.9}, "HSE06 against r²SCAN+rVV10": {"on_each_member's_sign": {"agree": 4, "disagree": 0}, "on_each_pair's_order": {"agree": 4, "disagree": 2}, "mean_difference": 0.26, "mean_absolute_difference_as_percent_of_the_mean_size": 23.4, "mean_absolute_difference_in_changes_between_members_as_percent_of_their_mean_size": 35.7}, "PBEsol against r²SCAN+rVV10": {"on_each_member's_sign": {"agree": 3, "disagree": 0}, "on_each_pair's_order": {"agree": 2, "disagree": 1}, "mean_difference": 0.103, "mean_absolute_difference_as_percent_of_the_mean_size": 10.5, "mean_absolute_difference_in_changes_between_members_as_percent_of_their_mean_size": 29.7}, "LDA against r²SCAN+rVV10": {"on_each_member's_sign": {"agree": 3, "disagree": 0}, "on_each_pair's_order": {"agree": 3, "disagree": 0}, "mean_difference": -0.25, "mean_absolute_difference_as_percent_of_the_mean_size": 25.4, "mean_absolute_difference_in_changes_between_members_as_percent_of_their_mean_size": 12.5}}}, {"quantity": "the polar phase's d33 with its plane clamped, in pm/V", "methods_and_checks": ["DFT, for one domain at 0 K, from structures that the learned potential PET-MAD proposed. Each functional has its own relaxations. Signs are for an axis along the polarisation, as counted from the fluorite structure. This quantity wasn't checked against measurements in HfO2 or ZrO2."], "members": [{"member": "Al", "note": "In every method the polar cell lies 28 to 33% of the way from the pure phase to the tetragonal phase, so its piezoelectric constants can be far from an undistorted one's.", "r²SCAN+rVV10": -3.66, "r²SCAN": -2.96, "PBEsol": -4.38, "LDA": -5.47, "HSE06": -2.92}, {"member": "Y", "r²SCAN+rVV10": -1.82, "r²SCAN": -1.32, "PBEsol": -1.5, "LDA": -2.37, "HSE06": -1.38}, {"member": "La", "note": "In r²SCAN, LDA and HSE06 the polar cell lies 26 to 28% of the way from the pure phase to the tetragonal phase, so its piezoelectric constants can be far from an undistorted one's. In PBEsol and LDA the polar cell would deform if it were wholly free. The polar phase's softest strain has a modulus of 4 GPa in r²SCAN+rVV10, 2 GPa in r²SCAN and 34 GPa in HSE06, so the constants d that involve it are uncertain.", "r²SCAN+rVV10": -6.15, "r²SCAN": -5.24, "HSE06": -2.92}, {"member": "Gd", "r²SCAN+rVV10": -1.87, "r²SCAN": -1.05, "PBEsol": -1.28, "LDA": -2.61, "HSE06": -1.07}], "agreement": {"margin": 0.05, "all methods": {"on_each_member's_sign": {"agree": 4, "disagree": 0}, "on_each_pair's_order": {"agree": 4, "disagree": 1, "too_close_to_tell": 1}}, "r²SCAN against r²SCAN+rVV10": {"on_each_member's_sign": {"agree": 4, "disagree": 0}, "on_each_pair's_order": {"agree": 5, "disagree": 0, "too_close_to_tell": 1}, "mean_difference": 0.733, "mean_absolute_difference_as_percent_of_the_mean_size": 21.7, "mean_absolute_difference_in_changes_between_members_as_percent_of_their_mean_size": 9.1}, "HSE06 against r²SCAN+rVV10": {"on_each_member's_sign": {"agree": 4, "disagree": 0}, "on_each_pair's_order": {"agree": 4, "disagree": 0, "too_close_to_tell": 2}, "mean_difference": 1.3, "mean_absolute_difference_as_percent_of_the_mean_size": 38.6, "mean_absolute_difference_in_changes_between_members_as_percent_of_their_mean_size": 57.0}, "PBEsol against r²SCAN+rVV10": {"on_each_member's_sign": {"agree": 3, "disagree": 0}, "on_each_pair's_order": {"agree": 2, "disagree": 0, "too_close_to_tell": 1}, "mean_difference": 0.0633, "mean_absolute_difference_as_percent_of_the_mean_size": 22.2, "mean_absolute_difference_in_changes_between_members_as_percent_of_their_mean_size": 71.2}, "LDA against r²SCAN+rVV10": {"on_each_member's_sign": {"agree": 3, "disagree": 0}, "on_each_pair's_order": {"agree": 2, "disagree": 0, "too_close_to_tell": 1}, "mean_difference": -1.03, "mean_absolute_difference_as_percent_of_the_mean_size": 42.2, "mean_absolute_difference_in_changes_between_members_as_percent_of_their_mean_size": 68.5}}}, {"quantity": "the tetragonal phase's mean static permittivity", "methods_and_checks": ["DFT, for one domain at 0 K, from structures that the learned potential PET-MAD proposed. Each functional has its own relaxations. Against measurements, the static permittivity of stress-free cells in r²SCAN+rVV10 had errors of −31 to +145% (8 values) in HfO2 and its alloys and −11 to +27% (6 values) in ZrO2 and its alloys."], "members": [{"member": "Al", "note": "In r²SCAN+rVV10, r²SCAN and HSE06 the tetragonal cell has distorted with the cell's own period, and only 59 to 79% of the Hf and Zr that could have eight bonds keep them. That can halve its permittivity. In r²SCAN+rVV10 the tetragonal cell would deform if it were wholly free, so its permittivity is only that of a held cell. The other methods weren't tested for that.", "PBEsol": 36.8, "LDA": 33.8, "HSE06": 36.7}, {"member": "Y", "note": "In HSE06 the tetragonal cell has distorted with the cell's own period, and only 79% of the Hf and Zr that could have eight bonds keep them. That can halve its permittivity. The other methods are in a less distorted form.", "r²SCAN+rVV10": 36.2, "r²SCAN": 39.7, "PBEsol": 40.9, "LDA": 33.6, "HSE06": 38.1}, {"member": "La", "r²SCAN+rVV10": 35.7, "r²SCAN": 39.5, "PBEsol": 37.7, "LDA": 33.2, "HSE06": 38.8}, {"member": "Gd", "r²SCAN+rVV10": 34.0, "r²SCAN": 36.6, "PBEsol": 36.2, "HSE06": 35.3}]}, {"quantity": "the monoclinic phase's mean static permittivity", "methods_and_checks": ["DFT, for one domain at 0 K, from structures that the learned potential PET-MAD proposed. Each functional has its own relaxations. Against measurements, the static permittivity of stress-free cells in r²SCAN+rVV10 had errors of −31 to +145% (8 values) in HfO2 and its alloys and −11 to +27% (6 values) in ZrO2 and its alloys."], "members": [{"member": "Al", "note": "In r²SCAN+rVV10 the monoclinic cell lies 28% of the way from the pure phase to the tetragonal phase, so its permittivity can be far from an undistorted one's.", "r²SCAN+rVV10": 19.0, "r²SCAN": 19.2, "PBEsol": 19.6, "LDA": 18.7, "HSE06": 18.5}, {"member": "Y", "r²SCAN+rVV10": 19.2, "r²SCAN": 19.6, "PBEsol": 20.1, "LDA": 19.1, "HSE06": 18.9}, {"member": "La", "note": "In r²SCAN+rVV10 the monoclinic cell lies 27% of the way from the pure phase to the tetragonal phase, so its permittivity can be far from an undistorted one's.", "r²SCAN+rVV10": 20.6, "r²SCAN": 20.8, "PBEsol": 21.1, "LDA": 20.3, "HSE06": 20.0}, {"member": "Gd", "r²SCAN+rVV10": 19.6, "r²SCAN": 20.0, "PBEsol": 20.5, "LDA": 19.3, "HSE06": 19.3}], "agreement": {"margin": 0.2, "all methods": {"on_each_member's_sign": {"agree": 4, "disagree": 0}, "on_each_pair's_order": {"agree": 4, "disagree": 0, "too_close_to_tell": 2}}, "r²SCAN against r²SCAN+rVV10": {"on_each_member's_sign": {"agree": 4, "disagree": 0}, "on_each_pair's_order": {"agree": 5, "disagree": 0, "too_close_to_tell": 1}, "mean_difference": 0.3, "mean_absolute_difference_as_percent_of_the_mean_size": 1.5, "mean_absolute_difference_in_changes_between_members_as_percent_of_their_mean_size": 15.4}, "PBEsol against r²SCAN+rVV10": {"on_each_member's_sign": {"agree": 4, "disagree": 0}, "on_each_pair's_order": {"agree": 5, "disagree": 0, "too_close_to_tell": 1}, "mean_difference": 0.725, "mean_absolute_difference_as_percent_of_the_mean_size": 3.7, "mean_absolute_difference_in_changes_between_members_as_percent_of_their_mean_size": 28.8}, "LDA against r²SCAN+rVV10": {"on_each_member's_sign": {"agree": 4, "disagree": 0}, "on_each_pair's_order": {"agree": 4, "disagree": 0, "too_close_to_tell": 2}, "mean_difference": -0.25, "mean_absolute_difference_as_percent_of_the_mean_size": 1.3, "mean_absolute_difference_in_changes_between_members_as_percent_of_their_mean_size": 11.5}, "HSE06 against r²SCAN+rVV10": {"on_each_member's_sign": {"agree": 4, "disagree": 0}, "on_each_pair's_order": {"agree": 5, "disagree": 0, "too_close_to_tell": 1}, "mean_difference": -0.425, "mean_absolute_difference_as_percent_of_the_mean_size": 2.2, "mean_absolute_difference_in_changes_between_members_as_percent_of_their_mean_size": 21.2}}}]}